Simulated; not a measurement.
{"material": "amorphous SiO₂/largely crystalline HfO₂ with an oxide layer of 75% Ra and 25% Ta", "family": "dipole layers between amorphous silica and largely crystalline hafnia", "design": {"dopant": "Ra", "codopant": "Ta", "share": 25}, "added_cations_1e14_per_cm2": {"Ra": 5.44, "Ta": 1.81}, "method": "Learned potentials made this structure. NEP89 quenched the two films, and PET-MAD relaxed them, and then, with every mass set to 25 u, melted the middle of the stack at 5000 K, held it at 3200 K for 4.5 ps, cooled it to 1400 K in 9 ps and then to 100 K, and relaxed it. r²SCAN at 500 eV (PAW, Γ point, dipole correction) then relaxed it for up to 12 steps, towards 0.12 eV/Å. Atoms tagged 0 stayed where the potentials put them, and those tagged 2 moved as one body. The undoped stacks' and crystalline oxides' values were calculated beforehand in the DFT code, with the same PAW files. A threshold shift is the vacuum step of a blank, which is the same stack with a layer of HfO₂, less this stack's.", "check_against_measurements": "This method missed its check: for six elements, differences between mean shifts were 0.32 V off, where 0.25 was allowed and predicting no change gives 0.44. That supports a large change's direction, and not its size. The other quantities are unchecked. No measured shift was compared for Ra.", "limits": "There is no silicon channel, gate metal or fixed charge, and the layer was put at the interface by hand. The potentials have no explicit long-range electrostatics. PET-MAD's energies favour large dipoles more than r²SCAN's do, so it probably exaggerates differences between layers. The slab's free faces can set its gap. The melt's height is fixed by an assumed volume for each oxide, which the added thickness mostly repeats.", "note": "This is one small glass. Its step scatters from glass to glass by 0.6 to 1.2 V, depending on the layer, so only the mean of many is a prediction. A state's shares are as the DFT code divides it among the atoms, and another division would give other shares.", "zero_of_the_shifts": "The blank only adds HfO₂ to HfO₂, which should shift nothing, yet its vacuum step lies 0.26 ± 0.05 V from that of the stack with no layer, for an unknown cause. So the zero of these shifts is unsure by about that much, and those from the blank were mostly more negative than the measured ones.", "threshold_shift_of_all_cells_V": {"mean": -0.951, "standard_error": 0.089, "cells": 128, "mean_from_the_stack_with_no_layer": -0.686}, "r2SCAN": {"vacuum_step_hafnia_less_silica_eV": -1.218, "slab_gap_eV": 3.886, "highest_filled_state_shares": {"O": 0.94, "Si": 0.04, "Hf": 0.0, "Ta": 0.0, "Ra": 0.01}, "lowest_empty_state_shares": {"O": 0.59, "Si": 0.03, "Hf": 0.1, "Ta": 0.03, "Ra": 0.25}, "threshold_shift_V": -0.147, "largest_force_left_eV_per_angstrom": 0.087, "dopants": {"Ra": {"effective_coordination_number": 5.86, "oxygen_bond_angstrom": 2.812, "share_of_its_oxygens_on_Si": 0.23, "share_of_its_oxygens_on_Hf": 0.77}, "Ta": {"effective_coordination_number": 4.35, "oxygen_bond_angstrom": 1.902, "share_of_its_oxygens_on_Si": 0.33, "share_of_its_oxygens_on_Hf": 0.44}}, "Si_O_Si_bridges": 43, "oxygens_on_one_Si": 10, "O_O_bonds": 0}, "structure_from_the_learned_potentials": {"cell_angstrom": [10.5, 10.5, 30.0], "elements": "O O O O O Si Si O Si Si Si Si O O O O O O Si O O O Si O Si Si O Si Si O O O O O O Si O O O O Si O O O O Si Si Si O O O Si Si Si O O O O O O O Si O O O Si O O Si Si O O Hf O O O Hf Hf O O O O Hf O O Hf O O Hf O Hf O O O Hf O O O O O Hf Hf O O O O O O O Hf O O O O O O O Hf Hf Hf Hf O O O O O Hf O O Hf Hf O O Hf Hf O O Hf Hf O Hf Hf O O Ta Ra Ra O Ra O Ta Ra O O O O O Ra O O O O Ra", "tags": "0001110111010010110000111011001110100011000101001010110000100111100011111221121121211121112222111222211222222112111211222111222222121121121112211111111111111111111", "positions_angstrom": [[0.65, 7.372, 8.588], [7.923, 1.244, 8.817], [8.606, 9.774, 5.804], [10.149, 5.029, 12.102], [3.226, 10.416, 10.834], [7.716, 6.843, 9.961], [7.054, 9.508, 6.246], [6.271, 7.17, 10.658], [8.058, 2.834, 9.179], [5.251, 6.291, 11.574], [3.577, 5.791, 7.179], [6.04, 8.678, 13.16], [9.646, 9.429, 8.111], [1.666, 3.479, 5.252], [8.927, 7.934, 10.121], [0.365, 2.667, 7.35], [1.962, 4.938, 13.607], [1.839, 4.396, 10.95], [6.63, 6.561, 6.982], [2.725, 1.775, 6.873], [2.504, 6.864, 6.58], [7.392, 6.573, 8.426], [0.225, 1.313, 12.537], [1.106, 1.201, 11.225], [5.427, 3.37, 10.983], [6.426, 0.661, 8.554], [5.629, 0.314, 9.911], [8.852, 4.279, 11.434], [10.016, 9.482, 6.543], [9.395, 3.806, 5.479], [9.25, 3.227, 10.203], [8.142, 5.493, 10.654], [5.162, 9.878, 12.438], [0.58, 0.2, 6.36], [4.952, 1.978, 11.779], [1.262, 1.297, 7.363], [8.175, 3.65, 7.792], [7.003, 2.709, 5.553], [6.643, 3.133, 9.966], [3.759, 6.242, 10.948], [0.353, 3.848, 6.203], [1.536, 0.612, 8.792], [5.041, 6.431, 7.27], [0.576, 2.835, 13.003], [3.737, 4.37, 6.433], [3.659, 0.168, 17.388], [5.783, 1.675, 5.862], [3.136, 2.977, 5.868], [7.968, 3.553, 12.5], [4.432, 2.27, 5.135], [7.584, 8.842, 12.665], [7.929, 3.869, 6.206], [3.107, 4.964, 10.126], [1.694, 0.07, 10.271], [6.676, 9.743, 7.819], [6.801, 7.912, 6.077], [5.627, 1.62, 7.496], [6.175, 0.134, 5.42], [5.247, 7.235, 12.92], [0.434, 5.36, 6.82], [0.163, 8.031, 6.127], [10.222, 8.492, 9.306], [0.74, 9.238, 10.389], [5.607, 4.727, 11.922], [6.005, 8.698, 14.762], [0.928, 6.899, 7.033], [2.892, 5.455, 8.61], [7.207, 5.324, 6.095], [4.743, 0.426, 11.235], [1.093, 4.392, 12.414], [4.163, 3.741, 10.043], [4.949, 10.469, 16.431], [10.432, 3.886, 17.951], [1.482, 0.252, 22.852], [10.226, 8.357, 24.862], [5.854, 6.883, 20.516], [4.809, 8.188, 19.382], [3.229, 1.669, 23.336], [8.357, 1.713, 19.431], [10.012, 1.613, 21.294], [6.73, 0.299, 24.807], [3.314, 1.453, 21.23], [10.227, 6.917, 23.339], [3.296, 1.755, 17.477], [6.034, 3.297, 16.284], [8.584, 3.186, 20.804], [4.978, 8.032, 23.048], [1.336, 10.322, 19.901], [1.426, 1.572, 20.643], [0.181, 2.656, 16.425], [4.978, 9.505, 24.437], [8.489, 5.503, 22.853], [3.228, 0.3, 24.808], [8.475, 8.029, 23.051], [3.488, 3.443, 18.676], [6.975, 4.247, 20.614], [9.871, 4.299, 19.93], [6.724, 8.358, 24.865], [4.978, 2.783, 23.045], [6.73, 5.548, 24.808], [4.978, 4.255, 24.436], [1.935, 6.667, 17.526], [5.062, 4.773, 18.608], [10.231, 5.548, 24.812], [3.228, 5.55, 24.81], [3.229, 8.359, 24.863], [8.489, 0.252, 22.853], [1.481, 5.502, 22.853], [10.23, 0.297, 24.81], [8.21, 0.077, 20.694], [3.426, 4.094, 20.522], [8.479, 2.78, 23.05], [3.213, 7.878, 20.785], [4.119, 10.149, 18.939], [10.312, 5.829, 17.251], [1.478, 8.03, 23.052], [6.363, 9.677, 20.357], [1.291, 8.43, 20.661], [3.227, 6.92, 23.338], [6.726, 6.919, 23.339], [1.479, 9.505, 24.438], [6.261, 8.28, 17.864], [8.416, 3.773, 17.688], [9.32, 9.37, 19.756], [4.983, 0.256, 22.852], [10.23, 3.108, 24.86], [8.479, 9.504, 24.438], [6.727, 3.109, 24.861], [1.481, 2.78, 23.048], [1.481, 4.254, 24.437], [5.086, 0.757, 20.58], [3.231, 3.108, 24.862], [6.781, 1.613, 21.326], [5.2, 5.006, 20.653], [6.728, 1.67, 23.337], [0.998, 7.717, 18.848], [8.695, 8.185, 16.594], [8.482, 4.254, 24.437], [6.742, 9.61, 16.471], [2.265, 4.658, 17.509], [6.834, 2.554, 17.901], [10.23, 1.667, 23.336], [4.98, 5.505, 22.851], [3.78, 7.275, 17.896], [9.727, 6.952, 15.69], [2.52, 8.782, 14.157], [5.809, 5.952, 16.259], [5.249, 2.186, 19.202], [8.576, 6.864, 19.497], [7.45, 0.8, 17.209], [9.084, 9.71, 13.481], [10.425, 0.006, 17.463], [0.556, 0.212, 13.721], [8.279, 10.353, 14.939], [9.188, 0.79, 12.309], [1.379, 2.694, 19.057], [10.362, 7.243, 21.301], [2.475, 2.844, 15.114], [1.275, 7.241, 15.759], [10.032, 8.181, 14.08], [8.539, 5.751, 15.058], [2.418, 9.904, 16.684], [8.332, 2.97, 14.817]]}, "structure_after_r2SCAN": {"cell_angstrom": [10.5, 10.5, 30.0], "elements": "O O O O O Si Si O Si Si Si Si O O O O O O Si O O O Si O Si Si O Si Si O O O O O O Si O O O O Si O O O O Si Si Si O O O Si Si Si O O O O O O O Si O O O Si O O Si Si O O Hf O O O Hf Hf O O O O Hf O O Hf O O Hf O Hf O O O Hf O O O O O Hf Hf O O O O O O O Hf O O O O O O O Hf Hf Hf Hf O O O O O Hf O O Hf Hf O O Hf Hf O O Hf Hf O Hf Hf O O Ta Ra Ra O Ra O Ta Ra O O O O O Ra O O O O Ra", "tags": "0001110111010010110000111011001110100011000101001010110000100111100011111221121121211121112222111222211222222112111211222111222222121121121112211111111111111111111", "positions_angstrom": [[0.65, 7.372, 8.588], [7.923, 1.244, 8.817], [8.606, 9.774, 5.804], [10.102, 5.069, 12.097], [3.198, 10.522, 10.83], [7.72, 6.869, 9.961], [7.054, 9.508, 6.246], [6.306, 7.25, 10.673], [8.048, 2.841, 9.188], [5.264, 6.399, 11.594], [3.577, 5.791, 7.179], [5.946, 8.822, 13.24], [9.646, 9.429, 8.111], [1.666, 3.479, 5.252], [8.936, 7.948, 10.118], [0.365, 2.667, 7.35], [1.9, 5.146, 13.612], [1.838, 4.525, 10.974], [6.63, 6.561, 6.982], [2.725, 1.775, 6.873], [2.504, 6.864, 6.58], [7.392, 6.573, 8.426], [0.205, 1.454, 12.574], [1.027, 1.238, 11.229], [5.446, 3.45, 10.987], [6.426, 0.661, 8.554], [5.622, 0.321, 9.908], [8.822, 4.306, 11.432], [10.016, 9.482, 6.543], [9.395, 3.806, 5.479], [9.234, 3.245, 10.207], [8.127, 5.503, 10.618], [5.07, 9.982, 12.462], [0.58, 0.2, 6.36], [4.975, 2.042, 11.75], [1.262, 1.297, 7.363], [8.175, 3.65, 7.792], [7.003, 2.709, 5.553], [6.621, 3.171, 9.925], [3.799, 6.34, 10.903], [0.353, 3.848, 6.203], [1.536, 0.612, 8.792], [5.041, 6.431, 7.27], [0.648, 2.954, 13.013], [3.737, 4.37, 6.433], [3.474, 0.666, 17.581], [5.783, 1.675, 5.862], [3.136, 2.977, 5.868], [7.903, 3.59, 12.476], [4.432, 2.27, 5.135], [7.496, 9.014, 12.791], [7.929, 3.869, 6.206], [3.122, 5.041, 10.15], [1.659, 0.119, 10.293], [6.676, 9.743, 7.819], [6.801, 7.912, 6.077], [5.627, 1.62, 7.496], [6.175, 0.134, 5.42], [5.261, 7.341, 12.948], [0.434, 5.36, 6.82], [0.163, 8.031, 6.127], [10.234, 8.502, 9.313], [0.738, 9.265, 10.375], [5.61, 4.823, 11.903], [5.781, 8.969, 14.841], [0.928, 6.899, 7.033], [2.892, 5.455, 8.61], [7.207, 5.324, 6.095], [4.718, 0.501, 11.222], [1.076, 4.519, 12.43], [4.159, 3.804, 10.069], [4.768, 10.848, 16.628], [10.181, 4.294, 18.119], [1.222, 0.979, 23.026], [9.966, 9.084, 25.036], [5.707, 7.498, 20.678], [4.67, 8.721, 19.486], [2.969, 2.396, 23.51], [8.083, 2.207, 19.569], [9.741, 2.237, 21.467], [6.47, 1.026, 24.981], [3.059, 2.078, 21.365], [9.967, 7.644, 23.513], [3.172, 2.255, 17.694], [5.808, 3.634, 16.378], [8.267, 3.734, 20.918], [4.717, 8.759, 23.223], [1.106, 10.691, 20.148], [1.148, 1.951, 20.851], [-0.094, 3.055, 16.62], [4.718, 10.232, 24.611], [8.229, 6.23, 23.027], [2.968, 1.026, 24.983], [8.215, 8.756, 23.225], [3.264, 3.925, 18.959], [6.703, 4.886, 20.907], [9.576, 4.824, 20.058], [6.464, 9.085, 25.039], [4.718, 3.51, 23.219], [6.47, 6.275, 24.982], [4.718, 4.982, 24.61], [1.762, 7.047, 17.726], [4.763, 5.308, 18.832], [9.971, 6.275, 24.986], [2.968, 6.277, 24.984], [2.969, 9.086, 25.037], [8.229, 0.979, 23.027], [1.22, 6.229, 23.027], [9.97, 1.024, 24.984], [7.953, 0.623, 20.88], [3.202, 4.653, 20.775], [8.219, 3.507, 23.224], [3.026, 8.202, 21.068], [3.882, 10.649, 19.146], [10.131, 6.216, 17.422], [1.218, 8.757, 23.226], [6.103, 10.27, 20.57], [1.13, 8.794, 20.8], [2.967, 7.646, 23.512], [6.466, 7.646, 23.513], [1.219, 10.232, 24.612], [6.112, 8.769, 18.052], [8.106, 4.252, 17.851], [8.976, 9.921, 19.888], [4.723, 0.983, 23.026], [9.97, 3.835, 25.034], [8.219, 10.23, 24.612], [6.467, 3.836, 25.036], [1.221, 3.507, 23.223], [1.221, 4.981, 24.612], [4.849, 1.344, 20.77], [2.971, 3.835, 25.036], [6.534, 2.234, 21.502], [4.928, 5.656, 20.856], [6.468, 2.397, 23.511], [0.763, 8.103, 19.012], [8.465, 8.502, 16.687], [8.222, 4.981, 24.611], [6.566, 9.972, 16.531], [2.026, 5.044, 17.739], [6.64, 2.877, 17.953], [9.97, 2.394, 23.51], [4.72, 6.232, 23.025], [3.563, 7.784, 18.072], [9.597, 7.304, 15.832], [2.566, 9.24, 14.541], [5.919, 6.243, 16.522], [5.101, 2.695, 19.339], [8.37, 7.323, 19.634], [7.335, 1.157, 17.233], [8.979, 9.957, 13.563], [10.17, 0.395, 17.684], [0.519, 0.389, 13.776], [8.119, 10.644, 14.98], [9.145, 1.0, 12.371], [1.095, 3.096, 19.283], [10.082, 7.852, 21.491], [2.26, 3.242, 15.378], [1.155, 7.618, 15.956], [9.914, 8.465, 14.228], [8.477, 6.058, 15.165], [2.213, 10.466, 16.864], [8.222, 3.236, 14.902]]}, "run_times": ["melt and quench of 2 cells with the learned potential PET-MAD, 64 runs (163 atoms): 2,093 to 5,482 s each on 4 vCPUs (AMD EPYC, Intel Xeon).", "r²SCAN relaxation, 128 runs (163 atoms): 359 to 2,235 s each on 16 vCPUs (AMD EPYC, Intel Xeon).", "HSE06 single point, 4 runs (163 atoms): 521 to 1,198 s each on 16 vCPUs (AMD EPYC, Intel Xeon)."]}